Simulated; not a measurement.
{"formula": "Ge3As2Te6", "space_group": "R3m", "property": "lattice thermal conductivity", "of": {"temperature_K": 300}, "method": {"name": "the phonons' Boltzmann equation with three-phonon, four-phonon and isotope scattering but none by electrons, and wave-like tunnelling between branches, on forces from r²SCAN+rVV10", "program": "The DFT code, phono3py 4.13 and FourPhonon 1.3, with our own scripts for the force constants", "known_error": "Our test against measurement left out runs that failed such a check."}, "notes": ["The crystal is taken as perfectly ordered, and any mixing of its elements on one kind of site, as in a solid solution, would usually lower the conductivity, and greatly if their masses differ widely.", "An element's sites are numbered in the order in which the structure lists them.", "The supercells' electrons are smeared by 0.2 eV, which weakens any anomaly that comes from the Fermi surface.", "Wavevectors q are in the reciprocal axes of the conventional cell.", "The values leave out spin–orbit coupling."], "caution": "Some of these results are doubtful; see the notes after them.", "values": {"conductivity_W_per_m_K": null}, "structure": {"cell": {"a": 4.1, "c": 62.439}, "sites": [["Ge", "3a", 0, 0, 0], ["Ge", "3a", 0, 0, 0.0969], ["Ge", "3a", 0, 0, 0.2733], ["As", "3a", 0, 0, 0.5476], ["As", "3a", 0, 0, 0.823], ["Te", "3a", 0, 0, 0.1855], ["Te", "3a", 0, 0, 0.3565], ["Te", "3a", 0, 0, 0.4644], ["Te", "3a", 0, 0, 0.6303], ["Te", "3a", 0, 0, 0.7403], ["Te", "3a", 0, 0, 0.9065]], "relaxed_in": "r²SCAN+rVV10", "starting_structure": "a calculated one from the Alexandria database"}, "ground_state": {"method": "r²SCAN+rVV10", "program": "dft", "energy_above_hull_meV_per_atom": 21, "magnetic_order": "none"}, "notes_on_the_results": {"notes": ["The conductivity isn't settled, since much of the heat would pass by tunnelling between modes, which this method overestimates in a crystal of weakly bound layers, chains or molecules.", "The solution itself came to 0.89 W/(m K), as a mean over directions. That and the figures below may be far off, and count as no values. The force constants were fitted to the forces in 128 randomly displaced supercells, without the long-range forces of Born charges, which need a gap.", "By direction, the solution came to 1.12 W/(m K) in the plane of a and b, and 0.42 along c. The lowest isn't settled, since much of it is tunnelling between modes, which this method overestimates across weakly bound layers or chains.", "In r²SCAN+rVV10 the crystal has no gap, or one of under 0.1 eV. Heat that electrons carry, which is most of a good metal's, is left out, and so is their scattering of phonons. In our test, InAs, InSb and black phosphorus, whose calculated gaps are under 0.1 eV, came within 13% of their measured conductivities. Cu, TiC and θ-TaN came within 15% of the lattice's part in published calculations that have that scattering, but W was 4 times as high. Al was about 2 to 3.5 times as high as published even without it. TiN, HfN, TaC and NbC, which were checked for their high values, were 4 to 9 times as high as published lattice parts.", "The heat capacity is 1.47 MJ/(m³ K). In displacements as large as classical thermal motion's, the cubic forces are 21% of the harmonic ones. The strongest bonds set that figure, which says little of a loosely held atom. Over all the modes, most of which carry little heat, the phonons' widths are on average 6.5% of their frequencies. Four-phonon collisions make 17% of the scattering of those that carry the heat.", "Half of the heat is carried by phonons below 44 cm⁻¹, and nine tenths below 111, in a spectrum that reaches 200. Half is carried by free paths of over 3.6 nm, in modes that hold 3.8% of the heat capacity. Half is carried by phonons that are faster than 1.4 km/s, and half by those that live longer than 3.1 ps. These medians follow whichever modes still carry the heat, so more scattering can raise them.", "By frequency, in steps of 20 cm⁻¹ from zero, the shares of the heat are 14, 30, 23, 19, 4, 2, 1, 2 and 4%, with 2% above 180. By branch, counted from the lowest at each wavevector, the first 6 carry 11, 10, 12, 6, 8 and 13%, and the other 27 together 40%.", "These are the 8 modes with the largest shares of the heat on this mesh of 729 wavevectors, each with its number of equivalent wavevectors, its frequency, speed and lifetime, and their joint share: branch 3 at q = (0, 0, 1/3), ×2, 5 cm⁻¹, 2.6 km/s, 390 ps, 3.7%; branch 6 at q = (1/9, 0, 1/3), ×6, 38 cm⁻¹, 3.2 km/s, 5.8 ps, 2.6%; branch 6 at q = (1/9, 0, 2/3), ×6, 38 cm⁻¹, 3.1 km/s, 6.6 ps, 2.4%; branch 6 at q = (1/9, 0, 0), ×6, 39 cm⁻¹, 3.2 km/s, 4.8 ps, 2.2%; branch 6 at q = (1/9, 0, 1), ×6, 38 cm⁻¹, 3.0 km/s, 6.6 ps, 1.9%; branch 7 at q = (0, 1/9, 1/3), ×6, 40 cm⁻¹, 2.9 km/s, 5.0 ps, 1.8%; branch 7 at q = (1/9, 0, 4/3), ×6, 40 cm⁻¹, 2.7 km/s, 7.0 ps, 1.4%; branch 2 at q = (0, 1/9, 1/3), ×6, 19 cm⁻¹, 2.0 km/s, 7.4 ps, 1.2%. The modes nearest Γ also stand for the longer waves that the mesh misses, so their shares, and those of the lowest frequencies, depend on the mesh. The four-phonon rates are sampled at random, so the lifetime and share of a mode that is scattered mostly that way can be far off.", "It would be 16% higher without four-phonon scattering, 1% higher with one isotope of each element, and the same by relaxation times, which treat every collision as resisting the flow. Tunnelling between modes gives 32% of it, or 0.28 W/(m K), which is left out of the shares of the heat above. Our own correction for the longest sound waves, which phono3py's mesh samples poorly, has taken 7% off the conductivity. In grains of 100 nm, whose walls scatter every phonon, it is 0.83 W/(m K), or 93% as much. That includes 0.28 W/(m K) of tunnelling, which was calculated again with the walls' scattering added to the modes' widths. Of the heat in those grains, tunnelling aside, half is carried below 47 cm⁻¹ and nine tenths below 118, and the lowest three branches carry 32%. Tunnelling isn't calculated again for the mean values without four-phonon scattering and with one isotope of each element, but is held at 0.28 W/(m K).", "By the fitted force constants, the lowest optical mode at Γ is 24 cm⁻¹, moving the atoms mostly perpendicular to c, with 53% of its kinetic energy on Te (29% on Te2), 27% on As (15% on As2 and 12% on As1) and 20% on Ge (18% on Ge1); and the lowest mode of the waves that double the cell, at q = (0, 0, 3/2), is 9 cm⁻¹, moving the atoms mostly perpendicular to c, with 62% of its kinetic energy on Te (15% on Te6 and 14% on Te1), 26% on As (13% on As1 and 13% on As2) and 12% on Ge. Under 40 cm⁻¹ the fit can be off by tens of cm⁻¹, and can hide a weak instability. A mode can be low because its atoms are heavy, so these shares needn't show which atom is held most loosely.", "At 300 K its phonons are strongly damped. Heat then also shifts their frequencies, which is left out, and can change the value by a third or more.", "Its harmonic spectrum, by frozen waves, leaves it unsettled whether any mode is imaginary. The lowest came out at 23i cm⁻¹ at q = (0, 1/2, 1).", "The remaining notes are on the crystal's structure and ground state.", "Spin–orbit coupling takes the ground state's density of states at the Fermi level from 0.08 to 0.05 per eV per atom."]}, "run_times": {"this_property": ["Drawing of randomly displaced supercells: 2 s on 4 vCPUs (AMD EPYC).", "r²SCAN+rVV10 single point, 132 runs: from 21 s (33 atoms, 32 k-points) to 85 s (55 atoms, 36 k-points) on 16 vCPUs (AMD EPYC), summing to 90 min.", "phono3py and FourPhonon, phonon Boltzmann transport with three-phonon scattering and randomly sampled four-phonon processes, after a fit of force constants to given forces (11 atoms, 729 three-phonon q-points): 5.0 min on 16 vCPUs (AMD EPYC).", "Together these used 25 vCPU-hours."]}}